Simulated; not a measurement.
{"formula": "LaZr2F11", "space_group": "Ibam", "property": "Raman spectrum", "method": {"name": "harmonic modes at Γ, from force constants, Born charges and Raman tensors by perturbation theory in r²SCAN, with Placzek's formula for a powder's areas at 532 nm and 300 K, off resonance", "program": "The DFT code, with our own scripts for the modes, their symmetries and their areas", "known_error": "In our tests on 40 insulators, half of 110 measured Raman lines were met within 1.4%, and nine in ten within 7%; the line of largest area was the one that is measured strongest in 8 of 10 crystals (whose spectra we took from memory), and no efficiency was set against a measured one."}, "notes": ["Strongest means of largest area. Widths aren't calculated, and a narrow line may stand taller.", "Only a few kinds of bond are examined in naming a mode's motion, so it may also stretch others.", "The remaining notes are on the crystal's structure and ground state.", "The gap of a halide in r²SCAN is typically 25 to 35% too narrow, by our tests."], "values": {"lines_allowed_by_symmetry": 39, "strongest_line_cm-1": 602, "strongest_line_percent_of_area": 38, "strongest_line_efficiency_1e-9_per_cm_per_sr": 18, "total_efficiency_1e-9_per_cm_per_sr": 47, "lines": [{"frequency_cm-1": 32, "symmetry": "B3g", "area_percent_of_strongest": null, "kinetic_energy_and_motion": "F 95%"}, {"frequency_cm-1": 50, "symmetry": "B2g", "area_percent_of_strongest": null, "kinetic_energy_and_motion": "F 44%, Zr 35%, La 21%"}, {"frequency_cm-1": 91, "symmetry": "Ag", "area_percent_of_strongest": 19, "kinetic_energy_and_motion": "F 93%"}, {"frequency_cm-1": 94, "symmetry": "B3g", "area_percent_of_strongest": 1, "kinetic_energy_and_motion": "La 52%, F 26%, Zr 23%"}, {"frequency_cm-1": 97, "symmetry": "B3g", "area_percent_of_strongest": "<1", "kinetic_energy_and_motion": "F 89%"}, {"frequency_cm-1": 99, "symmetry": "B2g", "area_percent_of_strongest": 5, "kinetic_energy_and_motion": "F 95%"}, {"frequency_cm-1": 103, "symmetry": "B1g", "area_percent_of_strongest": "<1", "kinetic_energy_and_motion": "La 72%, Zr 20%"}, {"frequency_cm-1": 113, "symmetry": "Ag", "area_percent_of_strongest": "<1", "kinetic_energy_and_motion": "F 71%, Zr 29%"}, {"frequency_cm-1": 125, "symmetry": "B2g", "area_percent_of_strongest": 2, "kinetic_energy_and_motion": "La 55%, F 45%"}, {"frequency_cm-1": 132, "symmetry": "B3g", "area_percent_of_strongest": "<1", "kinetic_energy_and_motion": "F 71%, Zr 17%"}, {"frequency_cm-1": 136, "symmetry": "B1g", "area_percent_of_strongest": 2, "kinetic_energy_and_motion": "F 96%"}, {"frequency_cm-1": 166, "symmetry": "B1g", "area_percent_of_strongest": 7, "kinetic_energy_and_motion": "F 70%, Zr 19%"}, {"frequency_cm-1": 174, "symmetry": "B2g", "area_percent_of_strongest": 2, "kinetic_energy_and_motion": "F 93%"}, {"frequency_cm-1": 183, "symmetry": "B1g", "area_percent_of_strongest": "<1", "kinetic_energy_and_motion": "F 95%"}, {"frequency_cm-1": 185, "symmetry": "Ag", "area_percent_of_strongest": 11, "kinetic_energy_and_motion": "F 85%, Zr 15%"}, {"frequency_cm-1": 201, "symmetry": "Ag", "area_percent_of_strongest": "<1", "kinetic_energy_and_motion": "Zr 53%, F 47%"}, {"frequency_cm-1": 210, "symmetry": "B3g", "area_percent_of_strongest": "<1", "kinetic_energy_and_motion": "F 95%"}, {"frequency_cm-1": 214, "symmetry": "B1g", "area_percent_of_strongest": 4, "kinetic_energy_and_motion": "F 92%"}, {"frequency_cm-1": 222, "symmetry": "B2g", "area_percent_of_strongest": 16, "kinetic_energy_and_motion": "F 92%"}, {"frequency_cm-1": 247, "symmetry": "B2g", "area_percent_of_strongest": 1, "kinetic_energy_and_motion": "F 96%"}, {"frequency_cm-1": 249, "symmetry": "Ag", "area_percent_of_strongest": 24, "kinetic_energy_and_motion": "F 92%"}, {"frequency_cm-1": 258, "symmetry": "B3g", "area_percent_of_strongest": 1, "kinetic_energy_and_motion": "F 53%, Zr 28%, La 20%"}, {"frequency_cm-1": 270, "symmetry": "B1g", "area_percent_of_strongest": "<1", "kinetic_energy_and_motion": "F 66%, Zr 24%"}, {"frequency_cm-1": 273, "symmetry": "Ag", "area_percent_of_strongest": 6, "kinetic_energy_and_motion": "Zr 56%, F 44%"}, {"frequency_cm-1": 308, "symmetry": "B2g", "area_percent_of_strongest": "<1", "kinetic_energy_and_motion": "F 64%, Zr 23%"}, {"frequency_cm-1": 312, "symmetry": "B1g", "area_percent_of_strongest": 1, "kinetic_energy_and_motion": "F 73%, Zr 24%"}, {"frequency_cm-1": 318, "symmetry": "Ag", "area_percent_of_strongest": 11, "kinetic_energy_and_motion": "F 100%"}, {"frequency_cm-1": 321, "symmetry": "B3g", "area_percent_of_strongest": "<1", "kinetic_energy_and_motion": "F 97%"}, {"frequency_cm-1": 354, "symmetry": "B1g", "area_percent_of_strongest": "<1", "kinetic_energy_and_motion": "Zr 50%, F 49%"}, {"frequency_cm-1": 422, "symmetry": "Ag", "area_percent_of_strongest": 7, "kinetic_energy_and_motion": "F 79%, Zr 21%; stretches Zr–F"}, {"frequency_cm-1": 423, "symmetry": "B1g", "area_percent_of_strongest": 2, "kinetic_energy_and_motion": "F 81%, Zr 18%; stretches Zr–F"}, {"frequency_cm-1": 425, "symmetry": "B3g", "area_percent_of_strongest": 11, "kinetic_energy_and_motion": "F 100%; stretches Zr–F"}, {"frequency_cm-1": 429, "symmetry": "B2g", "area_percent_of_strongest": 14, "kinetic_energy_and_motion": "F 96%; stretches Zr–F"}, {"frequency_cm-1": 447, "symmetry": "B1g", "area_percent_of_strongest": "<1", "kinetic_energy_and_motion": "F 73%, Zr 27%; stretches Zr–F"}, {"frequency_cm-1": 461, "symmetry": "Ag", "area_percent_of_strongest": 4, "kinetic_energy_and_motion": "F 91%; stretches Zr–F"}, {"frequency_cm-1": 462, "symmetry": "B3g", "area_percent_of_strongest": 2, "kinetic_energy_and_motion": "F 75%, Zr 25%; stretches Zr–F"}, {"frequency_cm-1": 465, "symmetry": "B2g", "area_percent_of_strongest": 2, "kinetic_energy_and_motion": "F 74%, Zr 26%; stretches Zr–F"}, {"frequency_cm-1": 602, "symmetry": "Ag", "area_percent_of_strongest": 100, "kinetic_energy_and_motion": "F 98%; stretches Zr–F"}, {"frequency_cm-1": 623, "symmetry": "B1g", "area_percent_of_strongest": 5, "kinetic_energy_and_motion": "F 97%; stretches Zr–F"}], "optical_modes_by_where_symmetry_allows_them": {"Raman": "10Ag + 11B1g + 9B2g + 9B3g", "infrared": "9B1u + 12B2u + 12B3u", "neither Raman nor infrared": "9Au"}, "mean_electronic_permittivity": 2.33}, "structure": {"cell": {"a": 7.811, "b": 10.144, "c": 11.139}, "sites": [["La", "4a", 0, 0, 0.25], ["Zr", "8j", 0.1317, 0.3195, 0], ["F", "4d", 0.5, 0, 0], ["F", "8j", 0.1306, 0.7197, 0], ["F", "16k", 0.1027, 0.1869, 0.1353], ["F", "16k", 0.2371, 0.0772, 0.3725]], "relaxed_in": "r²SCAN", "starting_structure": "a calculated one from the Materials Project"}, "ground_state": {"method": "r²SCAN", "program": "dft", "energy_above_hull_meV_per_atom": 11, "magnetic_order": "none"}, "notes_on_the_results": {"notes": ["Its lines under 50 cm⁻¹ aren't counted among the strongest, in the shares or in the efficiencies. They lie close to the laser's own line, and their areas go nearly as the inverse square of an unsure frequency. As calculated, and in percent of the strongest line above 50 cm⁻¹, those areas are 20 at 32 and 1 at 50 cm⁻¹.", "In the vibration at 602 cm⁻¹, with the largest move of an atom taken as 0.1 Å, the first-order changes of length include −0.01 to +0.10 Å for Zr–F (2.03 to 2.11 Å long, and changing most at 2.03) and −0.10 to −0.09 Å for La–F (2.42 to 2.43 Å long).", "For the three strongest lines above 50 cm⁻¹, the sites with at least 15% of the kinetic energy are: F3 (51%) and F4 (47%) in the Ag line at 602 cm⁻¹; F3 (45%) and F4 (44%) in the Ag line at 249 cm⁻¹; F3 (47%) and F4 (46%) in the Ag line at 91 cm⁻¹. An element's sites are numbered in the structure's order.", "A separate calculation of its harmonic spectrum, by frozen waves, found no imaginary mode at its own wavevectors."]}, "run_times": {"this_property": ["r²SCAN DFPT Γ-point phonons, permittivity and Born charges with their ground state (28 atoms, 3×3×3 k-mesh, further k-points of its own for the field's response): 66 s on 16 vCPUs (AMD EPYC).", "r²SCAN DFPT Raman tensors and χ⁽²⁾ with their ground state (28 atoms, 2×2×2 k-mesh, 3×3×3 k-mesh for the density and further k-points of its own for the field's response): 72 s on 16 vCPUs (AMD EPYC).", "Together these used 37 vCPU-minutes."]}}